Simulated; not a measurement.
{"step": "Si–O + HF → Si–F + H–O", "site": "one of the stack's own Si–O bonds", "place": "0.2 Å into the amorphous SiO₂ from interface 1, the Si face, (0001), of 4H-SiC under SiO₂", "stack": "SiO₂ on the polar faces of 4H-SiC (model 3)", "series": ["the reactions of one bond (at Si168–O253, one of the stack's own Si–O bonds) in a stack of SiO₂ on the polar faces of 4H-SiC (model 3), by the reagent"], "model": "The clean cell has 280 atoms and is 11.1 × 11.1 Å in the plane. It repeats 15 Å of 4H-SiC and 12 Å of amorphous SiO₂, with no vacuum. In the plane the 4H-SiC has r²SCAN's lattice constant (a = 3.078 Å). The film is one small, fully bonded network of about 2.2 g/cm³, which stands in for the glass. Interface 1 has 11 Si–O bonds to the film, with one C adatom on a hollow between three Si (the H3 site). Interface 2 has six C–Si and three C–O bonds to the film. The cell is one of 48 networks that were annealed by switching bonds under a model of springs, with eight H atoms on chosen sorts of site. The learned potential PET-MAD relaxed the lowest, and r²SCAN chose among eight for a low energy, a clean gap, a small field in the channel and a usual density. The cell was aged until 47 anneals and pushes with PET-MAD proposed nothing that r²SCAN put 0.01 eV lower. r²SCAN then relaxed its atoms and its period. A real interface has many local structures, and this is only one.", "method": "Plane-wave PAW DFT in our DFT code, with waves that fade out about a cutoff of 510 eV and end at 561, the one k-point (¼, ¼, ¼) and 0.01 eV of Gaussian smearing. A model of springs sketched routes for this step, with its possible partners and the sides from which they meet. PET-MAD and another learned potential followed those, and proposed 3 routes. The meta-GGA r²SCAN took a single point at each one's top, and relaxed the ends of each, with all atoms free in a fixed lattice. It ran a climbing-image nudged elastic band of five inner images on 2 of them, and the one with about the lowest top is given, with a preference for the named bonds and for low ends. The screened hybrid HSE06 then relaxed that route's ends and band again. The values in the double range-separated hybrid HISS are single points on HSE06's structures. The values in r²SCAN+rVV10 and the GGA RPBE are single points on r²SCAN's structures. The periodic images of each stage's fitted dipole are removed by this study's own model of layered dielectrics. Every functional's start, top and end were solved with a search for lower electronic states. This is one step at one site of one model, and another mechanism can be lower. The energies have no vibrations, tunnelling or temperature.", "known_errors": "Against 10 measured activation energies of H₂'s reaction with dangling bonds and of the H's loss, with zero-point terms, HSE06 was 0.35 eV off on average (16% of their size). That missed our marks, but beat predicting no change between like cases. The others' mean misses were: HISS 0.36 eV (17%), r²SCAN 0.39 eV (18%). At the Si and Ge of a channel, its barriers counted from H₂ in the gas were on average 0.33 eV too low (21%), and its energies to free an H atom 0.48 eV too high (18%). Some of the measured barriers count from H₂ dissolved in the oxide, which could move that first error by 0.1 eV (6%) either way. Those are all in Si, SiGe, SiC or SiO₂, and no other material's, passivant's or step's energy was checked. In 162 cases drawn at random, a wider search from another seed found a top over 0.1 eV lower in r²SCAN for 11, by up to 1.05 eV (65% of its barrier). In 124 cases, VASP's r²SCAN barrier on the same structures differed by 0.01 eV on average (0.9%).", "conventions": "The reaction energy is the end's less the start's. Each is this route's own local minimum, with the reactants or the products side by side, and their lowest form can lie well under it. Atoms keep their numbers in the clean stack, but for added ones and the site's own H, which follow those, and z runs across the layers. Each near atom is given in one periodic image, so a bond may cross the cell's edge. An IAO charge is an atom's charge in our DFT code's intrinsic atomic orbitals.", "bonds_in_HSE06": {"broken": ["Si168–O253", "F281–H282"], "formed": ["Si168–F281", "O253–H282"]}, "barrier_eV": {"HSE06": 0.79, "HISS": 0.81, "r²SCAN": 0.75, "r²SCAN+rVV10": 0.74, "RPBE": 0.75}, "reverse_barrier_eV": {"HSE06": 1.61, "HISS": 1.67, "r²SCAN": 1.6, "r²SCAN+rVV10": 1.56, "RPBE": 1.65}, "reaction_energy_eV": {"HSE06": -0.82, "HISS": -0.86, "r²SCAN": -0.86, "r²SCAN+rVV10": -0.82, "RPBE": -0.9}, "eV over the neutral site alone and HF in the gas": {"start": {"HSE06": 0.03, "HISS": 0.0, "r²SCAN": -0.19, "r²SCAN+rVV10": -0.36, "RPBE": 0.32}, "top": {"HSE06": 0.82, "HISS": 0.81, "r²SCAN": 0.56, "r²SCAN+rVV10": 0.37, "RPBE": 1.07}, "end": {"HSE06": -0.79, "HISS": -0.86, "r²SCAN": -1.04, "r²SCAN+rVV10": -1.19, "RPBE": -0.57}}, "agreement_of_the_functionals": {"spread_of_the_barrier": "0.07 eV, or 9% of HSE06's barrier", "all_give_the_reaction_energy_one_sign": true}, "paths": {"HSE06": {"distance_along_it_angstrom": [0.0, 1.09, 2.07, 3.09, 4.47, 5.67, 6.92], "uncorrected_energy_eV": [0.0, 0.38, 0.21, 0.79, 0.29, -0.02, -0.82], "lengths_angstrom": {"Si168–O253": [1.73, 1.81, 1.96, 2.0, 2.72, 3.31, 4.04], "Si168–F281": [3.34, 2.92, 2.9, 2.04, 1.64, 1.59, 1.6], "O253–H282": [1.66, 1.18, 0.97, 0.97, 0.96, 0.95, 0.96], "F281–H282": [0.94, 1.2, 2.01, 1.79, 1.92, 2.3, 2.22]}}, "r²SCAN": {"distance_along_it_angstrom": [0.0, 1.11, 2.0, 3.17, 4.46, 5.68, 6.94], "uncorrected_energy_eV": [0.0, 0.34, 0.16, 0.75, 0.26, -0.13, -0.86], "lengths_angstrom": {"Si168–O253": [1.73, 1.83, 1.97, 2.03, 2.7, 3.36, 4.04], "Si168–F281": [3.34, 2.93, 2.98, 2.04, 1.64, 1.6, 1.6], "O253–H282": [1.65, 1.14, 0.98, 0.98, 0.96, 0.95, 0.96], "F281–H282": [0.95, 1.28, 2.06, 1.83, 1.92, 2.11, 2.21]}}}, "hydrogen's_vibrations_in_r²SCAN": {"moving_atoms_with_all_others_held": ["H282"], "harmonic_modes_per_cm": {"start": [652, 823, 3351], "top": [466, 1119, 3458], "end": [460, 849, 3724]}, "note": "The top's unstable mode needs atoms that are held here, so it isn't among these, and the top's zero-point term keeps a mode too many.", "zero_point_energy_to_add_eV": {"barrier": {"H": 0.013, "D": 0.01}, "reverse_barrier": {"H": 0.001, "D": 0.0}, "reaction_energy": {"H": 0.013, "D": 0.009}}}, "rates": {"about": "Estimates as (kT/h) exp(−barrier/kT), with any zero-point term above, and with no entropy or tunnelling. They are for atoms that already lie as at that end, so the supply of a reactant isn't in them. A barrier under 0.15 eV has none, nor has a path with no top between its ends, or an end that is held or that lies over a dip. The isotope ratio is from the harmonic partition functions of the modes above. An error of 0.1 eV is a factor of 18 at 125 °C, and of 6 at 400 °C.", "forward at 125 °C": {"log10_per_second": {"HSE06": 2.8, "HISS": 2.5, "r²SCAN": 3.3, "r²SCAN+rVV10": 3.4, "RPBE": 3.3}, "spread_in_decades": 0.9, "rate_over_that_with_D_for_every_moving_H": 0.9}, "forward at 400 °C": {"log10_per_second": {"HSE06": 7.1, "HISS": 7.0, "r²SCAN": 7.4, "r²SCAN+rVV10": 7.5, "RPBE": 7.4}, "spread_in_decades": 0.5, "rate_over_that_with_D_for_every_moving_H": 0.9}, "reverse at 125 °C": {"log10_per_second": {"HSE06": -7.5, "HISS": -8.2, "r²SCAN": -7.3, "r²SCAN+rVV10": -6.8, "RPBE": -8.0}, "spread_in_decades": 1.4, "rate_over_that_with_D_for_every_moving_H": 1.0}, "reverse at 400 °C": {"log10_per_second": {"HSE06": 1.1, "HISS": 0.6, "r²SCAN": 1.2, "r²SCAN+rVV10": 1.5, "RPBE": 0.8}, "spread_in_decades": 0.9, "rate_over_that_with_D_for_every_moving_H": 1.0}}, "electrons_in_HSE06": {"gap of 4H-SiC, eV": 3.13, "start": {"iao_charges": {"F281": -0.5, "H282": 0.45, "Si168": 1.24, "O253": -0.88}}, "top": {"iao_charges": {"F281": -0.57, "H282": 0.43, "Si168": 1.25, "O253": -0.76}}, "end": {"iao_charges": {"F281": -0.54, "H282": 0.41, "Si168": 1.33, "O253": -0.84}}}, "ends_in_HSE06": {"start": [{"atom": "F281", "bonds_angstrom": {"H282": 0.943}}, {"atom": "H282", "bonds_angstrom": {"F281": 0.943}}, {"atom": "Si168", "bonds_angstrom": {"O253": 1.729, "C152": 1.871, "C154": 1.893, "C155": 1.92}, "bond_angles_degrees": [99.4, 105.9, 107.5, 108.4, 115.4, 120.7]}, {"atom": "O253", "bonds_angstrom": {"Si194": 1.687, "Si168": 1.729}, "bond_angles_degrees": [135.3]}], "end": [{"atom": "F281", "bonds_angstrom": {"Si168": 1.599}}, {"atom": "H282", "bonds_angstrom": {"O253": 0.957}}, {"atom": "Si168", "bonds_angstrom": {"F281": 1.599, "C155": 1.86, "C154": 1.873, "C152": 1.877}, "bond_angles_degrees": [104.0, 107.1, 107.5, 110.2, 112.9, 114.4]}, {"atom": "O253", "bonds_angstrom": {"H282": 0.957, "Si194": 1.612}, "bond_angles_degrees": [120.7]}]}, "near_atoms_in_HSE06_angstrom": {"start": {"H282": [0.86, -0.48, -0.06], "O253": [-0.63, -0.16, -0.72], "F281": [1.78, -0.61, 0.11], "Si194": [-1.73, -1.12, 0.11], "Si168": [-0.3, 0.18, -2.38], "O269": [0.53, 2.14, 1.06], "O265": [-1.02, -2.31, 0.92], "O231": [-2.04, 2.08, 1.12], "O223": [0.69, -2.92, -0.89], "Si217": [-0.8, 3.01, 0.83], "O248": [-2.73, -0.32, 1.1], "Si211": [2.07, 2.38, 0.69], "C154": [1.11, -0.95, -2.96], "O257": [2.94, 1.32, 1.51], "O261": [-2.64, -1.87, -0.97], "C155": [0.18, 1.95, -2.95], "Si191": [-3.26, 1.16, 0.7], "O254": [2.22, 2.25, -0.91], "C152": [-1.98, -0.2, -3.11], "O264": [-0.93, 3.46, -0.72], "O225": [1.81, -0.51, 3.23], "Si167": [0.66, -2.71, -2.5], "Si170": [2.97, -0.42, -2.5], "Si173": [1.96, 2.42, -2.52], "Si166": [-2.46, -1.93, -2.58], "Si178": [-3.27, 1.05, -2.52], "H182": [4.48, 0.0, -0.23], "Si139": [1.07, -0.95, -4.94], "Si140": [0.19, 1.98, -4.92], "Si137": [-1.95, -0.21, -5.0]}, "top, those over 0.1 Å from the start": {"H282": [0.0, 0.0, 0.0], "O253": [-0.8, -0.2, -0.52], "F281": [1.43, 0.23, -1.05], "Si194": [-1.94, -1.26, 0.25], "Si168": [-0.13, 0.18, -2.37], "O265": [-1.15, -2.42, 1.01], "O231": [-1.96, 1.91, 1.19], "O223": [0.62, -2.81, -0.86], "O248": [-2.93, -0.41, 1.17], "C154": [1.1, -1.02, -3.08], "O257": [2.89, 1.22, 1.38], "O254": [2.32, 2.53, -0.93], "O264": [-1.03, 3.41, -0.7], "Si170": [2.89, -0.41, -2.44]}, "end, those over 0.1 Å from the start": {"H282": [-0.48, 0.12, 1.26], "O253": [-0.65, -0.82, 1.32], "F281": [-0.26, 0.43, -0.93], "Si194": [-2.0, -1.46, 0.72], "Si168": [-0.2, 0.31, -2.53], "O265": [-1.74, -3.02, 1.08], "O231": [-1.95, 1.7, 1.1], "O223": [0.41, -2.83, -0.76], "Si217": [-0.89, 2.85, 0.81], "O248": [-3.27, -0.54, 1.19], "O257": [2.83, 1.12, 1.36], "O261": [-2.25, -1.6, -0.88], "C155": [0.22, 2.03, -3.09], "Si191": [-3.36, 1.01, 0.72], "O264": [-1.0, 3.33, -0.74], "Si167": [0.61, -2.68, -2.39], "Si166": [-2.36, -1.86, -2.47]}}, "other_routes_in_r²SCAN": ["Its top lies 0.00 eV over the given one's."], "run_times": ["r²SCAN relaxation in our DFT code (280 atoms): 40 s on 16 vCPUs (AMD EPYC).", "r²SCAN single point with a search for lower states in our DFT code, 4 runs (280 to 282 atoms): 90 to 226 s each on 16 vCPUs (AMD EPYC, Intel Xeon).", "sketches of the reaction's routes from a model of springs: 4 s on 2 vCPUs (AMD EPYC).", "searches for saddles and their ends with a learned potential, and not DFT (282 atoms): 53 s on one shared H100.", "r²SCAN single point in our DFT code, 3 runs (282 atoms): 31 to 117 s each on 16 vCPUs (AMD EPYC, Intel Xeon).", "r²SCAN relaxation of a reaction's end in our DFT code, 6 runs (282 atoms): 48 to 151 s each on 16 vCPUs (AMD EPYC, Intel Xeon, Intel Xeon 6975P-C).", "search of the reaction's routes with the learned potential PET-MAD (282 atoms): 831 s on 16 vCPUs (AMD EPYC).", "r²SCAN elastic band in our DFT code, 2 runs (282 atoms): 1,063 to 1,234 s each on 16 vCPUs (AMD EPYC 9755, Intel Xeon 6975P-C).", "HSE06 relaxation in our DFT code (280 atoms): 263 s on 16 vCPUs (AMD EPYC).", "HSE06 single point with a search for lower states in our DFT code (280 atoms): 31 s on one H200.", "HSE06 relaxation of a reaction's end in our DFT code, 2 runs (282 atoms): 326 to 383 s each on 16 vCPUs (Intel Xeon, Intel Xeon 6975P-C).", "HSE06 elastic band in our DFT code (282 atoms): 1,690 s on 32 vCPUs (Intel Xeon).", "HSE06 single point with a search for lower states in our DFT code, 3 runs (282 atoms): 534 to 1,541 s each on 32 vCPUs (AMD EPYC, Intel Xeon).", "HISS single point with a search for lower states in our DFT code, 3 runs (282 atoms): 466 to 905 s each on 32 vCPUs (AMD EPYC, Intel Xeon).", "HISS single point with a search for lower states in our DFT code (280 atoms): 70 s on one H200.", "RPBE single point with a search for lower states in our DFT code, 4 runs (280 to 282 atoms): 58 to 388 s each on 16 vCPUs (AMD EPYC, Intel Xeon).", "r²SCAN+rVV10 single point with a search for lower states in our DFT code, 4 runs (280 to 282 atoms): 93 to 285 s each on 16 vCPUs (AMD EPYC, Intel Xeon).", "r²SCAN displacements of hydrogen in our DFT code, 3 runs (282 atoms): 111 to 482 s each on 16 vCPUs (AMD EPYC, Intel Xeon)."]}